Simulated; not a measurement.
{"formula": "La2PdSn3", "space_group": "Cm", "property": "optical response and colour of a metal", "method": {"name": "r²SCAN", "program": "dft", "known_error": "In our tests on 21 metals, its reflectance near 633 nm missed the measured one by 4 percentage points in the median, but by 19 to 28 in copper, TiN and AuAl₂, and in an earlier test by 38 in VN."}, "notes": ["The spectrum is that of independent particles, without local fields or spin–orbit coupling. The free electrons' damping isn't calculated, but taken as 0.1 eV. The transitions between bands are smeared by 0.1 eV, and their lifetimes, which would smooth peaks and dips, are left out.", "A reflectance is a flat surface's at normal incidence, and the colour is that of its mirror reflection in daylight. They and ε are means over polarisations. The film is free-standing and has that mean ε, and the sunlight is AM1.5G. The sphere is far smaller than the wavelength, and a value for a range is a mean over photon energy.", "r²SCAN misplaces the f levels of La, so the transitions from or to them are unreliable.", "The lowest plasmon is taken as the first energy at which ε₁ rises through zero with an ε₂ under 2, or under 5 if that zero is sharp. The strongest peak of energy loss can lie far higher. Over 8 eV ε₁ often grazes zero, so the plasmon can be many eV wide, and another zero could have counted. Its energy hasn't been tested against measurement."], "structure": {"cell": {"a": 11.638, "b": 4.746, "c": 7.654, "beta": 130.59}, "sites": [["La", "2a", 0, 0, 0], ["La", "2a", 0.1163, 0, 0.6359], ["Pd", "2a", 0.3832, 0, 0.2128], ["Sn", "2a", 0.3878, 0, 0.5815], ["Sn", "2a", 0.6772, 0, 0.4099], ["Sn", "2a", 0.7437, 0, 0.0669]], "relaxed_in": "r²SCAN", "starting_structure": "a calculated one from the Alexandria database"}, "values": {"unscreened_plasma_energy_of_free_electrons_eV": 1.93, "least_unscreened_plasma_energy_over_polarisations_eV": 1.75, "polarisation_of_plasmon_and_onset": "in the direction in which the crystal conducts best", "lowest_plasmon_eV": 12.74, "interband_onset_eV": null, "reflectance_percent": {"450 nm": 50, "550 nm": 53, "633 nm": 56, "650 nm": 56}, "permittivity_at_633_nm": {"ε1": -1.9, "ε2": 22}, "interband_ε2": {"0.5 eV": 79, "0.75 eV": 56, "1 eV": 42, "1.25 eV": 28, "1.5 eV": 26, "2 eV": 21, "3 eV": 14, "5 eV": 8.4}, "plasmonic_quality_−ε1/ε2_at_633_nm": 0.09, "colour_CIELAB": {"L*": 78, "a*": 2, "b*": 3, "C*": 3}, "sunlight_absorbed_by_an_opaque_piece_percent": 43, "daylight_through_a_10_nm_film_percent": 25, "width_of_hyperbolic_range_eV": 0.0, "absorption_of_a_small_sphere_in_water_um2_per_um3": {"400 to 700 nm": 16, "700 to 1350 nm": 5.0}, "mean_interband_ε2_from_800_to_2500_nm": 45}, "ground_state": {"method": "r²SCAN", "program": "dft", "energy_above_hull_meV_per_atom": 64, "magnetic_order": "none"}, "notes_on_the_results": {"notes": ["The free electrons' plasma energy is 1.93 eV (2.1 along c, 1.9 perpendicular to the bc plane and 1.7 along b). The plasmon is given for light polarised in the direction in which the crystal conducts best. That polarisation's ε₁ first rises through zero at 0.19 eV, but with an ε₂ of 97 that is too damped to count as a plasmon. The lowest zero that is sharp, or has little loss, is the plasmon at 12.74 eV.", "For light polarised in the direction in which the crystal conducts best, the ε₂ of the transitions between bands is already over 1 at 0.3 eV, the lowest energy that is looked at, so no onset is given. A clear window, in which it stays under 1 just above the plasmon, is looked for only where the plasmon lies under 5 eV.", "At 633 nm, by axis, ε is −7.6 + 26i nearly perpendicular to the bc plane, 0.83 + 17i along b and 1.1 + 22i at 8° from c. Depending on the polarisation, the reflectance runs from 50 to 63%, a contrast of 13 points.", "The absorption of a small sphere of it in water has no strong, clear peak between 0.5 and 5 eV, but rises to 64 μm² per μm³ by 5 eV. The sphere's plasmon needs ε₁ near −3.5 and a small ε₂.", "From 0.65 eV to 3.14 eV, ε₁ is negative for one polarisation and positive for another. But to count as hyperbolic it has to be larger in size than ε₂ in both, and no such range is 0.05 eV wide. Within that stretch it comes nearest at 1.81 eV, where ε is −5.6 + 30i nearly perpendicular to the bc plane and 4.2 + 23i at 7° from c."]}, "run_times": {"this_property": ["r²SCAN single point with independent-particle optics (6 atoms, 360 k-points, 116 bands, k·p interpolation between the k-points): 3.2 min on 4 vCPUs (AMD EPYC)."]}}